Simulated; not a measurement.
{"material": "amorphous Si₁O₀.₈N₀.₈ on monolayer WSe₂", "family": "amorphous insulators on monolayer channels", "design": {"channel": "WSe2", "host": "Si", "guest": null, "share": 0.2, "nitrogen": 0.5}, "what": "one periodic stack of amorphous Si₁O₀.₈N₀.₈ and monolayer WSe₂, with two interfaces", "formula": "W12H8N48O48Se24Si58", "method": "A stack is periodic, with one perfect trigonal prismatic sheet of 12 formula units between the two faces of a film of the insulator. The film was melted and quenched alone by the learned potential PET-MAD, with every mass set to 25 u, and four hydrogens on each face, which extra anions balance (two H₂O in an oxide). Restraints kept it within 21 Å, the anions apart, and each hydrogen on an anion near its face. That potential, with D3's dispersion, laid the sheet on the film and set the stack's height. Then r²SCAN+rVV10 relaxed its atoms for up to about eight steps at Γ, and r²SCAN at one other k-point lined up the sheet and the film's middle by the potentials at their atoms. The insulator's edges are medians over 5 cells of the glass alone, which PET-MAD quenched and r²SCAN relaxed. They are from PBE0 with 1/ε∞ of exact exchange, in one snapshot of PET-MAD's zero-point and 300 K vibrations. The sheet is cut from the 2H crystal, as r²SCAN+rVV10 relaxes that. Its edges are the free sheet's in HSE06, each moved as spin–orbit coupling moves r²SCAN's. The code is our DFT code, but for the crystal, the spin–orbit shifts and the glass's ε∞, which are VASP's.", "check_against_measurements": {"summary": "This method failed its check, against 20 barriers for holes by photoemission on MoS₂ and WS₂ of one or more layers. A change of insulator was 1.31 eV off (root mean square), where 0.5 was allowed and predicting no change gives 1.28. The values were 1.0 eV off, and the worst, one each of TiO₂ and ZnO, 2.5 eV. Three changes of channel on silica were 0.95 eV off, against 0.57. Six conduction edges by internal photoemission were from 0.4 eV too low to 1.4 eV too high. These figures are from before hydrogen was tethered to the anions in the melt. The channel's gap, which the barrier for electrons subtracts, is unchecked, as are the density, the permittivity and the bonds.", "properties": {}}, "caveats": ["The barriers rest on the dipoles of the film's faces, which the potential and the assumed amount of hydrogen set, and the standard errors leave that out. The potential feels no long-range field, and nothing keeps a film unpolarised. So a stack's barriers are for the film's middle, between faces whose own can differ by 2 eV. An insulator that is grown on a sheet may meet it quite differently, and its screening of the sheet's gap isn't included.", "A stack has a gap if r²SCAN gives it over 0.3 eV at its one k-point. The others are averaged in, and the mean is unsound if they are the majority.", "By our own rule, a cell is partly crystallised if its cations' strongest Bragg peak is over half a perfect crystal's. Glassy ones have 0.15 to 0.4 of it, and some lie between.", "The hybrid's gaps of these glasses can miss those of real films by about 2 eV either way. Silica's is 9.9 eV against a measured 8.9 (Afanas'ev and Stesmans, 2000).", "The quick quench leaves defects in some films, such as molecules of water, or silicon with under four anions."], "against_photoemission": "This very pair wasn't compared. In the check's SiO₂ on multilayer WSe₂, the insulator's conduction edge over the channel's valence edge is 0.41 eV below one group's measured value. Nitrogen moves the valence edge, and this design may miss by another amount.", "this_stack": {"electron_barrier_ev": 0.677, "hole_barrier_ev": 3.988, "r2scan_gap_at_one_k_point_ev": 2.049}, "mean_of_all_stacks": {"electron_barrier_ev": 1.85, "hole_barrier_ev": 2.815, "percent_with_a_gap": 50.0}, "partly_crystallised": false, "strongest_bragg_peak_of_the_cations": 0.17, "closest_pair_across_without_hydrogen": {"atoms": "Se–O", "angstrom": 3.08}, "hydrogens_on_no_anion": 0, "oxygens_with_two_or_more_hydrogens": 1, "silicons_with_under_four_anions": 6, "quench_ps": 14.1, "structure_from_learned_potential": {"lattice_angstrom": [[11.424, 0.0, 0.0], [-5.712, 9.894, 0.0], [0.0, 0.0, 27.386]], "sites_fractional": [["W", 0.1643, 0.6426, 0.059], ["Se", 0.8326, 0.3098, 0.9989], ["Se", 0.8319, 0.3099, 0.1204], ["W", 0.3315, 0.9764, 0.0596], ["Se", 0.9979, 0.6433, 0.9986], ["Se", 0.9987, 0.6427, 0.1204], ["W", 0.1659, 0.1428, 0.0606], ["Se", 0.8329, 0.8105, 0.9987], ["Se", 0.8317, 0.8094, 0.1206], ["W", 0.3325, 0.4772, 0.0596], ["Se", 0.9998, 0.1425, 0.0001], ["Se", 0.9984, 0.1435, 0.1206], ["W", 0.4986, 0.8093, 0.0588], ["Se", 0.165, 0.4757, 0.9987], ["Se", 0.1656, 0.4772, 0.1202], ["W", 0.4991, 0.3101, 0.0597], ["Se", 0.1648, 0.9766, 0.9994], ["Se", 0.1651, 0.9755, 0.1211], ["W", 0.6661, 0.6434, 0.0592], ["Se", 0.3319, 0.3095, 0.9994], ["Se", 0.3328, 0.3111, 0.1206], ["W", 0.8322, 0.9758, 0.0598], ["Se", 0.4991, 0.6427, 0.9983], ["Se", 0.4998, 0.6441, 0.1198], ["W", 0.6654, 0.1435, 0.0595], ["Se", 0.3318, 0.8104, 0.9983], ["Se", 0.3313, 0.8083, 0.1192], ["W", 0.832, 0.4766, 0.0595], ["Se", 0.499, 0.1435, 0.9987], ["Se", 0.4983, 0.1427, 0.1203], ["W", 0.9983, 0.8094, 0.0599], ["Se", 0.6655, 0.4759, 0.9986], ["Se", 0.6656, 0.4773, 0.1203], ["W", 0.9988, 0.3102, 0.0598], ["Se", 0.6663, 0.9774, 0.999], ["Se", 0.6646, 0.9751, 0.1194], ["N", 0.0481, 0.9837, 0.799], ["Si", 0.5348, 0.2731, 0.6734], ["Si", 0.5838, 0.7592, 0.3225], ["Si", 0.8985, 0.8373, 0.7985], ["Si", 0.3819, 0.5238, 0.2541], ["Si", 0.8548, 0.1246, 0.7517], ["N", 0.1949, 0.1184, 0.8873], ["Si", 0.072, 0.7187, 0.3077], ["O", 0.0646, 0.6331, 0.4904], ["N", 0.7898, 0.1117, 0.6345], ["Si", 0.793, 0.6736, 0.3627], ["Si", 0.5252, 0.9772, 0.3608], ["N", 0.876, 0.7062, 0.4208], ["Si", 0.0745, 0.7086, 0.7103], ["O", 0.5275, 0.6463, 0.7402], ["Si", 0.7214, 0.0436, 0.5836], ["Si", 0.7857, 0.5394, 0.8048], ["O", 0.9812, 0.9949, 0.2255], ["O", 0.7337, 0.9945, 0.8894], ["O", 0.4232, 0.1461, 0.6417], ["N", 0.4859, 0.5903, 0.304], ["N", 0.5924, 0.8913, 0.4644], ["N", 0.4975, 0.6795, 0.5312], ["O", 0.5003, 0.2593, 0.7304], ["Si", 0.1771, 0.1357, 0.8271], ["Si", 0.3772, 0.2602, 0.513], ["Si", 0.4442, 0.6919, 0.7767], ["N", 0.2914, 0.0926, 0.2595], ["N", 0.3217, 0.1538, 0.46], ["O", 0.5359, 0.0318, 0.3064], ["O", 0.6369, 0.5517, 0.5765], ["Si", 0.7734, 0.2356, 0.3608], ["N", 0.4055, 0.991, 0.3948], ["O", 0.3767, 0.419, 0.381], ["O", 0.0972, 0.0108, 0.3888], ["O", 0.4873, 0.6251, 0.627], ["O", 0.2205, 0.8046, 0.3393], ["N", 0.0405, 0.2083, 0.5419], ["N", 0.4125, 0.7961, 0.7361], ["O", 0.3447, 0.6092, 0.2219], ["O", 0.9946, 0.3489, 0.4755], ["Si", 0.4522, 0.135, 0.4298], ["Si", 0.0639, 0.4969, 0.3533], ["Si", 0.9968, 0.6604, 0.4368], ["N", 0.1721, 0.8436, 0.7499], ["N", 0.8239, 0.4961, 0.5318], ["N", 0.8081, 0.4043, 0.7883], ["Si", 0.3335, 0.0798, 0.593], ["Si", 0.6691, 0.6551, 0.7345], ["O", 0.5963, 0.8511, 0.2747], ["Si", 0.1969, 0.4126, 0.7897], ["N", 0.6956, 0.0652, 0.7272], ["O", 0.9802, 0.2144, 0.8963], ["O", 0.1232, 0.4637, 0.6563], ["Si", 0.9376, 0.0578, 0.5136], ["Si", 0.2718, 0.9447, 0.2529], ["N", 0.2915, 0.1175, 0.7898], ["O", 0.1429, 0.0312, 0.7018], ["O", 0.0233, 0.5636, 0.7339], ["N", 0.9168, 0.2855, 0.7162], ["Si", 0.7247, 0.929, 0.8357], ["Si", 0.6743, 0.0598, 0.4482], ["N", 0.0207, 0.0056, 0.4811], ["O", 0.3311, 0.3652, 0.2465], ["N", 0.4562, 0.0203, 0.7681], ["N", 0.5123, 0.8188, 0.3658], ["N", 0.9582, 0.7606, 0.3352], ["Si", 0.1681, 0.2479, 0.5864], ["N", 0.7639, 0.2505, 0.8792], ["Si", 0.7553, 0.1838, 0.6795], ["O", 0.6833, 0.1445, 0.5531], ["O", 0.9244, 0.9234, 0.6501], ["O", 0.4215, 0.0556, 0.5511], ["Si", 0.56, 0.9493, 0.7585], ["N", 0.6796, 0.0848, 0.3863], ["N", 0.4786, 0.3301, 0.3107], ["O", 0.9627, 0.7288, 0.6839], ["N", 0.8192, 0.8061, 0.7424], ["O", 0.8416, 0.1123, 0.4566], ["Si", 0.6186, 0.8454, 0.5209], ["N", 0.3091, 0.7354, 0.4312], ["N", 0.2772, 0.1851, 0.5673], ["O", 0.6694, 0.0671, 0.2243], ["N", 0.578, 0.1304, 0.468], ["Si", 0.1775, 0.51, 0.6012], ["N", 0.2914, 0.6867, 0.5957], ["O", 0.0533, 0.6885, 0.5834], ["O", 0.169, 0.4394, 0.3535], ["N", 0.5778, 0.8527, 0.803], ["O", 0.9563, 0.0862, 0.7242], ["Si", 0.1413, 0.0979, 0.441], ["Si", 0.1004, 0.3784, 0.5247], ["O", 0.4737, 0.6278, 0.4398], ["Si", 0.1623, 0.992, 0.7573], ["N", 0.7042, 0.6553, 0.6723], ["N", 0.0439, 0.4617, 0.5623], ["Si", 0.8604, 0.787, 0.6833], ["Si", 0.9458, 0.4181, 0.7614], ["O", 0.1256, 0.8088, 0.2564], ["Si", 0.3244, 0.2397, 0.2831], ["N", 0.92, 0.6998, 0.808], ["Si", 0.9792, 0.2471, 0.4325], ["Si", 0.6124, 0.3464, 0.3451], ["N", 0.0337, 0.5584, 0.3055], ["N", 0.1282, 0.8214, 0.426], ["O", 0.5516, 0.2379, 0.8254], ["Si", 0.6744, 0.4566, 0.5452], ["O", 0.5632, 0.8812, 0.5781], ["N", 0.0492, 0.5529, 0.4097], ["Si", 0.021, 0.848, 0.3905], ["N", 0.5461, 0.304, 0.5296], ["Si", 0.8309, 0.156, 0.871], ["O", 0.5435, 0.2644, 0.3962], ["O", 0.1855, 0.3645, 0.7312], ["Si", 0.5852, 0.5573, 0.632], ["O", 0.7903, 0.8318, 0.8383], ["O", 0.1842, 0.7334, 0.6689], ["Si", 0.1733, 0.5939, 0.4549], ["Si", 0.7114, 0.3247, 0.8429], ["N", 0.2379, 0.4166, 0.5753], ["N", 0.1199, 0.236, 0.4181], ["O", 0.6775, 0.2702, 0.6687], ["N", 0.7806, 0.9658, 0.5412], ["N", 0.1011, 0.2114, 0.6463], ["Si", 0.2639, 0.8359, 0.3972], ["Si", 0.9837, 0.5624, 0.5453], ["N", 0.3841, 0.8948, 0.2356], ["Si", 0.449, 0.708, 0.588], ["N", 0.6594, 0.5153, 0.3582], ["Si", 0.546, 0.9566, 0.2573], ["Si", 0.4983, 0.4727, 0.3401], ["Si", 0.3281, 0.8727, 0.7508], ["Si", 0.1978, 0.7672, 0.6113], ["O", 0.4011, 0.4091, 0.4987], ["Si", 0.4714, 0.764, 0.4252], ["O", 0.1802, 0.277, 0.8177], ["Si", 0.5664, 0.1618, 0.5272], ["O", 0.9273, 0.2927, 0.3808], ["O", 0.2073, 0.2335, 0.3221], ["O", 0.7189, 0.7659, 0.3479], ["O", 0.0466, 0.4015, 0.7985], ["O", 0.5274, 0.4028, 0.6518], ["Si", 0.0306, 0.0629, 0.6781], ["Si", 0.2165, 0.3285, 0.368], ["Si", 0.0839, 0.3271, 0.6861], ["O", 0.2328, 0.9226, 0.6065], ["O", 0.6744, 0.5428, 0.7687], ["N", 0.8351, 0.0911, 0.8114], ["N", 0.3198, 0.564, 0.8037], ["Si", 0.4558, 0.1687, 0.7799], ["N", 0.2321, 0.5075, 0.4865], ["N", 0.7374, 0.3235, 0.3259], ["O", 0.7233, 0.4722, 0.858], ["Si", 0.3986, 0.5484, 0.4909], ["H", 0.3385, 0.7957, 0.2246], ["H", 0.6599, 0.1401, 0.2111], ["H", 0.9547, 0.0556, 0.2392], ["H", 0.0622, 0.0137, 0.2431], ["H", 0.1705, 0.1697, 0.9112], ["H", 0.9931, 0.7125, 0.8318], ["H", 0.0312, 0.3115, 0.8957], ["H", 0.2654, 0.0981, 0.9002]]}, "structure_after_r2scan": {"lattice_angstrom": [[11.424, 0.0, 0.0], [-5.712, 9.894, 0.0], [0.0, 0.0, 27.386]], "sites_fractional": [["W", 0.1799, 0.5882, 0.0633], ["Se", 0.847, 0.2551, 0.0027], ["Se", 0.8475, 0.2557, 0.1241], ["W", 0.3472, 0.9219, 0.063], ["Se", 0.0132, 0.5888, 0.0024], ["Se", 0.0137, 0.5879, 0.1247], ["W", 0.1809, 0.089, 0.064], ["Se", 0.8472, 0.755, 0.0027], ["Se", 0.8467, 0.7544, 0.1249], ["W", 0.3466, 0.4217, 0.0636], ["Se", 0.0133, 0.0875, 0.003], ["Se", 0.0137, 0.0886, 0.1248], ["W", 0.5135, 0.7548, 0.0634], ["Se", 0.1799, 0.4212, 0.0023], ["Se", 0.1799, 0.4218, 0.1245], ["W", 0.5142, 0.2566, 0.063], ["Se", 0.1797, 0.9219, 0.0028], ["Se", 0.1817, 0.9223, 0.1249], ["W", 0.6805, 0.588, 0.0636], ["Se", 0.3467, 0.2554, 0.0025], ["Se", 0.3479, 0.2561, 0.1246], ["W", 0.8468, 0.921, 0.0639], ["Se", 0.5137, 0.588, 0.0025], ["Se", 0.5136, 0.5882, 0.1246], ["W", 0.6807, 0.0879, 0.0632], ["Se", 0.3471, 0.7549, 0.0022], ["Se", 0.3466, 0.7552, 0.1237], ["W", 0.8466, 0.422, 0.0633], ["Se", 0.5144, 0.089, 0.002], ["Se", 0.5137, 0.0898, 0.1233], ["W", 0.0136, 0.7549, 0.0639], ["Se", 0.6808, 0.4225, 0.0019], ["Se", 0.6802, 0.4215, 0.1246], ["W", 0.0138, 0.2549, 0.0635], ["Se", 0.6806, 0.9208, 0.0026], ["Se", 0.6798, 0.9208, 0.1245], ["N", 0.0459, 0.9962, 0.7986], ["Si", 0.5329, 0.2861, 0.6729], ["Si", 0.5823, 0.7716, 0.3209], ["Si", 0.8947, 0.8508, 0.7982], ["Si", 0.3816, 0.5382, 0.2521], ["Si", 0.8529, 0.1387, 0.7515], ["N", 0.194, 0.137, 0.8871], ["Si", 0.0714, 0.7361, 0.3051], ["O", 0.0625, 0.6425, 0.4883], ["N", 0.7891, 0.1247, 0.6334], ["Si", 0.7907, 0.6861, 0.3612], ["Si", 0.5229, 0.988, 0.3591], ["N", 0.8738, 0.7173, 0.4192], ["Si", 0.0705, 0.7213, 0.7097], ["O", 0.5242, 0.658, 0.7391], ["Si", 0.719, 0.0549, 0.5829], ["Si", 0.7818, 0.5517, 0.8035], ["O", 0.9394, 0.0089, 0.266], ["O", 0.7228, 0.0076, 0.8881], ["O", 0.4192, 0.1585, 0.6417], ["N", 0.4858, 0.6032, 0.3022], ["N", 0.5881, 0.9028, 0.4638], ["N", 0.4928, 0.6917, 0.5306], ["O", 0.4994, 0.2767, 0.7298], ["Si", 0.175, 0.1492, 0.8269], ["Si", 0.3761, 0.2727, 0.5122], ["Si", 0.4412, 0.706, 0.775], ["N", 0.286, 0.1068, 0.256], ["N", 0.3207, 0.1665, 0.4591], ["O", 0.5362, 0.0431, 0.3049], ["O", 0.6376, 0.5668, 0.5753], ["Si", 0.772, 0.2447, 0.3596], ["N", 0.4042, 0.0021, 0.3941], ["O", 0.3757, 0.4337, 0.3793], ["O", 0.0998, 0.0245, 0.3871], ["O", 0.4821, 0.6336, 0.6256], ["O", 0.2171, 0.8176, 0.3383], ["N", 0.038, 0.2192, 0.5402], ["N", 0.4109, 0.8095, 0.7336], ["O", 0.3396, 0.6248, 0.223], ["O", 0.9932, 0.3614, 0.4734], ["Si", 0.4514, 0.1474, 0.4284], ["Si", 0.0688, 0.5192, 0.35], ["Si", 0.9945, 0.6725, 0.435], ["N", 0.1682, 0.8558, 0.7489], ["N", 0.823, 0.5148, 0.5279], ["N", 0.8071, 0.4187, 0.7872], ["Si", 0.3319, 0.0933, 0.5924], ["Si", 0.6665, 0.669, 0.7334], ["O", 0.5926, 0.862, 0.2735], ["Si", 0.1955, 0.4262, 0.7891], ["N", 0.6945, 0.0781, 0.726], ["O", 0.9739, 0.2155, 0.8984], ["O", 0.1186, 0.4759, 0.6552], ["Si", 0.9323, 0.07, 0.511], ["Si", 0.2688, 0.9601, 0.2473], ["N", 0.2901, 0.1314, 0.7893], ["O", 0.1415, 0.0447, 0.7015], ["O", 0.0241, 0.5769, 0.7328], ["N", 0.9144, 0.2989, 0.7151], ["Si", 0.7191, 0.9432, 0.8349], ["Si", 0.6721, 0.0714, 0.4474], ["N", 0.0171, 0.0191, 0.4785], ["O", 0.3335, 0.3809, 0.2441], ["N", 0.452, 0.0343, 0.7632], ["N", 0.5105, 0.83, 0.3648], ["N", 0.9562, 0.773, 0.3342], ["Si", 0.1644, 0.2599, 0.5854], ["N", 0.7723, 0.2735, 0.8795], ["Si", 0.7534, 0.1962, 0.6785], ["O", 0.6822, 0.1557, 0.5515], ["O", 0.9243, 0.9381, 0.6494], ["O", 0.4217, 0.0704, 0.5509], ["Si", 0.5563, 0.9633, 0.7567], ["N", 0.6763, 0.0952, 0.3857], ["N", 0.4778, 0.3425, 0.3088], ["O", 0.9565, 0.738, 0.6829], ["N", 0.8165, 0.8199, 0.7416], ["O", 0.8408, 0.1232, 0.457], ["Si", 0.6141, 0.8572, 0.5203], ["N", 0.3049, 0.7443, 0.4291], ["N", 0.276, 0.1986, 0.5663], ["O", 0.6679, 0.078, 0.2227], ["N", 0.577, 0.1437, 0.467], ["Si", 0.1722, 0.5214, 0.6002], ["N", 0.2874, 0.6984, 0.5947], ["O", 0.0508, 0.701, 0.5817], ["O", 0.1659, 0.453, 0.352], ["N", 0.5736, 0.8667, 0.8011], ["O", 0.9555, 0.1009, 0.7241], ["Si", 0.1407, 0.1112, 0.4393], ["Si", 0.0971, 0.3896, 0.5233], ["O", 0.4722, 0.6402, 0.4393], ["Si", 0.161, 0.0053, 0.7572], ["N", 0.7014, 0.6718, 0.6709], ["N", 0.0399, 0.4739, 0.5605], ["Si", 0.8583, 0.8015, 0.6826], ["Si", 0.9444, 0.4319, 0.7606], ["O", 0.1234, 0.825, 0.2543], ["Si", 0.3243, 0.2548, 0.2802], ["N", 0.9154, 0.7127, 0.8075], ["Si", 0.9782, 0.2585, 0.4307], ["Si", 0.6115, 0.3584, 0.3433], ["N", 0.0333, 0.5752, 0.302], ["N", 0.1256, 0.8329, 0.4248], ["O", 0.5536, 0.2444, 0.8238], ["Si", 0.6734, 0.4712, 0.5435], ["O", 0.5601, 0.8927, 0.578], ["N", 0.0456, 0.564, 0.4074], ["Si", 0.0201, 0.8615, 0.3891], ["N", 0.5455, 0.3172, 0.5286], ["Si", 0.8281, 0.1694, 0.8718], ["O", 0.5403, 0.2759, 0.3944], ["O", 0.1846, 0.3792, 0.7302], ["Si", 0.5842, 0.5707, 0.6309], ["O", 0.786, 0.847, 0.8373], ["O", 0.18, 0.7469, 0.6677], ["Si", 0.1695, 0.6021, 0.4527], ["Si", 0.7115, 0.3383, 0.8423], ["N", 0.232, 0.4282, 0.5738], ["N", 0.12, 0.2494, 0.4163], ["O", 0.6746, 0.2815, 0.6672], ["N", 0.7766, 0.9768, 0.54], ["N", 0.099, 0.2247, 0.6458], ["Si", 0.2615, 0.848, 0.3958], ["Si", 0.9813, 0.5756, 0.5434], ["N", 0.3815, 0.9078, 0.2334], ["Si", 0.4447, 0.719, 0.5875], ["N", 0.6582, 0.5273, 0.3565], ["Si", 0.544, 0.9682, 0.2548], ["Si", 0.4971, 0.4852, 0.3381], ["Si", 0.3248, 0.8855, 0.7467], ["Si", 0.1945, 0.7801, 0.6102], ["O", 0.4006, 0.4223, 0.4982], ["Si", 0.4684, 0.7753, 0.424], ["O", 0.1807, 0.2917, 0.817], ["Si", 0.5658, 0.175, 0.5262], ["O", 0.9226, 0.2951, 0.3802], ["O", 0.2092, 0.2501, 0.3201], ["O", 0.7159, 0.7774, 0.3473], ["O", 0.0441, 0.4126, 0.7972], ["O", 0.5289, 0.4164, 0.65], ["Si", 0.0295, 0.0772, 0.6781], ["Si", 0.2157, 0.3427, 0.3659], ["Si", 0.0816, 0.3405, 0.6856], ["O", 0.231, 0.9358, 0.6054], ["O", 0.6724, 0.5555, 0.7664], ["N", 0.8315, 0.1058, 0.8111], ["N", 0.317, 0.5792, 0.8026], ["Si", 0.4543, 0.1823, 0.7787], ["N", 0.2294, 0.5176, 0.485], ["N", 0.7392, 0.3377, 0.3262], ["O", 0.7166, 0.4831, 0.856], ["Si", 0.3957, 0.5603, 0.49], ["H", 0.3352, 0.8081, 0.2229], ["H", 0.6513, 0.1238, 0.1964], ["H", 0.9408, 0.0587, 0.2372], ["H", 0.0323, 0.0283, 0.2682], ["H", 0.1475, 0.1723, 0.9092], ["H", 0.9856, 0.7242, 0.8327], ["H", 0.0231, 0.3114, 0.9044], ["H", 0.1903, 0.0537, 0.9013]]}, "definitions": "The barrier for holes is the channel's valence edge less the insulator's, and that for electrons is the insulator's conduction edge less the channel's. By our own rule, the glass's valence edge passes over one filled level for every 20 anions, which in oxides usually puts it 0.2 to 0.7 eV under the highest, and with nitrogen can put it further. Its conduction edge passes over up to as many empty levels that are spread over fewer than ten atoms.", "run_times": ["r²SCAN and HSE06 on the channel in our DFT code, 2 runs (3 to 12 atoms): 24 to 45 s each on 16 vCPUs (AMD EPYC, Intel Xeon).", "melt, quench and vibrations of the glass with PET-MAD, 6 runs (125 atoms): 1,807 to 3,124 s each on 4 vCPUs (AMD EPYC).", "r²SCAN relaxation of the glass in our DFT code, 5 runs (125 atoms): 89 to 434 s each on 16 vCPUs (AMD EPYC).", "levels of the glass in our DFT code, once with HSE06 and twice with dielectric-dependent PBE0, 5 runs (125 atoms): 281 to 481 s each on 16 vCPUs (AMD EPYC, Intel Xeon).", "r²SCAN relaxation of the glass in our DFT code, with no result: 279 s on 16 vCPUs (AMD EPYC).", "melt and quench of the film with PET-MAD, 16 runs (162 atoms): 1,185 to 2,936 s each on 4 vCPUs (AMD EPYC, Intel Xeon).", "relaxation of the sheet on the film with PET-MAD and D3, 16 runs (198 atoms): 242 to 964 s each on 4 vCPUs (AMD EPYC, Intel Xeon).", "r²SCAN+rVV10 relaxation of the stack in our DFT code, 16 runs (198 atoms): 96 to 207 s each on 16 vCPUs (AMD EPYC, Intel Xeon)."]}